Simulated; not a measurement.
{"material": "monolayer α-In₂Se₃ (tetrahedral In down) on Rh(100)", "family": "contacts to monolayer semiconductors", "design": {"channel": "tetra-down-In2Se3", "contact": "Rh", "face": "(100)"}, "system": "monolayer α-In₂Se₃ (tetrahedral In down) on Rh(100)", "channel": "α-In₂Se₃ (tetrahedral In down)", "contact": "Rh", "contact_structure": "fcc", "contact_face": "(100)", "method": "One unstrained sheet on a slab of the contact, relaxed in r²SCAN+rVV10 by our DFT code, with 0.1 eV of Gaussian smearing, from a structure that the learned potential PET-MAD had chosen and relaxed. The free sheet's HSE06 band edges, with spin–orbit shifts from r²SCAN in VASP, are placed by the electrostatic potential at the sheet's innermost atoms. The values are the cells' weighted mean.", "check_against_measurements": {"summary": "Against published spectra of 18 monolayers on clean conductors (such as those of Bruix et al.), hole barriers were 0.20 eV off (root mean square, and 0.64 at worst), and the change from one channel to another 0.13 eV off, while three monolayer transistors' electron barriers (Xing et al. and Liu et al.) were 0.16 to 0.63 eV under the calculated ones. The change from one contact to another is much less sure: in those spectra it was 0.23 eV off, no better than predicting no change (0.20), and in devices, mostly of thicker flakes that were calculated as one sheet, it was 0.34 eV off against 0.42, a gain that rests on one laboratory's series, with only 5 of 14 large calculated changes measured at half their size or more. One more measured contact gave no result, as its relaxation didn't settle. A later comparison, with one spectrum each of MoSSe, WSSe, PtTe₂, phosphorene, arsenene and PbI₂ (such as that of Sakano et al.), was worse: their hole barriers were 0.38 eV off (0.73 for phosphorene), and a change of channel 0.41 eV, against 0.73 for predicting none. Beyond those, only the dichalcogenides of Mo and W, PtSe₂, InSe and GaSe were compared. The other properties, the metallic compounds and most of the other contacts weren't.", "properties": {"electron barrier": {"bar": "missed, with an error of 0.23 eV in a change of contact in spectra, against 0.20 for predicting no change, though it met the bar in devices and, over all the spectra, for a change of channel", "least_change_taken_as_resolved": "0.45 eV"}, "hole barrier": {"bar": "missed, with an error of 0.23 eV in a change of contact in spectra, against 0.20 for predicting no change, though it met the bar in devices and, over all the spectra, for a change of channel", "least_change_taken_as_resolved": "0.45 eV"}}, "failed": {"a barrier's change between two contacts, against spectra": "an error in a change of 0.23 eV, against a bar of 0.40 and 0.20 for predicting no change, though it beat that against devices"}}, "limits": "This is an ideal, clean and static contact to an undoped sheet, unlike a metal that is evaporated straight onto one. The free sheet's edges are moved rigidly, which leaves out the contact's screening of the gap and the mixing of their states. Barriers read from transistors can be far lower. Only pure Fe, Co and Ni have spin, and no charge density wave is looked for, though a contact's free top layer can relax into one. The sheet can shift one thin slab's work function by up to about 0.3 eV.", "notes": ["its edges are moved with the potential at its middle, so once carriers enter a band that lies on one side, the barriers can be off by about 0.3 eV"], "caution": "Some of these results are doubtful; see the notes after them.", "definitions": "The electron barrier is the sheet's conduction edge less the Fermi level, and the hole barrier the Fermi level less its valence edge. The spacing is between the two facing planes of atoms. The work of separation parts the two without letting either relax.", "free_sheet": {"structure": "α", "lattice_A": [4.028, 4.028], "ionisation_energy_eV": 5.498, "electron_affinity_eV": 3.96}, "values": {"electron_barrier_eV": 0.074, "hole_barrier_eV": 1.464, "work_function_of_slab_underside_eV": 5.216, "vacuum_level_change_on_adding_sheet_eV": 0.127, "rigid_work_of_separation_J_per_m2": 2.973, "spacing_between_outer_planes_A": 1.933}, "cells": [{"contact_thickness": "5 planes", "contact_strains": [0.0241, -0.0436], "area_A2": 84.3, "weight": 0.5, "values": {"electron_barrier_eV": 0.072, "hole_barrier_eV": 1.466, "work_function_of_slab_underside_eV": 5.229, "vacuum_level_change_on_adding_sheet_eV": 0.111, "rigid_work_of_separation_J_per_m2": 2.992, "spacing_between_outer_planes_A": 1.928}, "largest_force_eV_per_A": 0.037, "structure_from_learned_potential": {"cell_A": [[-8.056, 0.0, 0.0], [2.014, -10.465, 0.0], [0.0, 0.0, 30.467]], "symbols": ["Se", "In", "Se", "In", "Se", "Se", "In", "Se", "In", "Se", "Se", "In", "Se", "In", "Se", "Se", "In", "Se", "In", "Se", "Se", "In", "Se", "In", "Se", "Se", "In", "Se", "In", "Se", "Rh", "Rh", "Rh", "Rh", "Rh", "Rh", "Rh", "Rh", "Rh", "Rh", "Rh", "Rh", "Rh", "Rh", "Rh", "Rh", "Rh", "Rh", "Rh", "Rh", "Rh", "Rh", "Rh", "Rh", "Rh", "Rh", "Rh", "Rh", "Rh", "Rh", "Rh", "Rh", "Rh", "Rh", "Rh", "Rh", "Rh", "Rh", "Rh", "Rh", "Rh", "Rh", "Rh", "Rh", "Rh", "Rh", "Rh", "Rh", "Rh", "Rh", "Rh", "Rh", "Rh", "Rh", "Rh", "Rh", "Rh", "Rh", "Rh", "Rh"], "positions_A": [[-7.232, -16.416, 16.573], [-7.036, -14.162, 18.375], [-5.302, -15.272, 20.297], [-2.995, -16.441, 21.996], [-5.011, -17.629, 23.289], [-9.079, -13.029, 16.906], [-9.194, -10.756, 18.38], [-7.047, -11.757, 19.904], [-5.114, -13.002, 21.962], [-7.121, -13.94, 23.467], [-2.523, -16.935, 16.185], [-3.107, -14.453, 18.174], [-1.02, -15.266, 20.154], [1.002, -16.262, 22.25], [-0.985, -17.698, 23.213], [-5.08, -12.916, 16.652], [-5.032, -10.648, 18.251], [-3.116, -11.895, 19.945], [-1.072, -12.996, 21.982], [-3.085, -14.112, 23.287], [-7.285, -9.283, 16.266], [-6.909, -6.889, 18.175], [-5.035, -8.334, 19.97], [-2.977, -9.48, 21.699], [-4.987, -10.609, 23.09], [-3.001, -9.502, 16.71], [-2.903, -7.161, 18.524], [-0.918, -8.486, 19.907], [1.007, -9.44, 21.907], [-1.036, -10.619, 23.139], [-5.925, -7.852, 14.712], [-5.71, -5.189, 14.557], [-5.554, -2.615, 14.648], [-5.368, -0.039, 14.55], [-3.204, -7.895, 14.672], [-2.938, -5.239, 14.78], [-2.874, -2.618, 14.572], [-2.688, -0.017, 14.594], [-0.572, -7.816, 14.724], [-0.256, -5.2, 14.516], [-0.232, -2.629, 14.568], [0.04, -0.031, 14.583], [0.755, -9.156, 12.709], [0.923, -6.54, 12.709], [-6.965, -3.924, 12.709], [-6.797, -1.308, 12.709], [-4.615, -9.156, 12.709], [-4.447, -6.54, 12.709], [-4.28, -3.924, 12.709], [-4.112, -1.308, 12.709], [-1.93, -9.156, 12.709], [-1.762, -6.54, 12.709], [-1.594, -3.924, 12.709], [-1.426, -1.308, 12.709], [-2.685, 0.0, 10.784], [-0.503, -7.848, 10.784], [-0.336, -5.232, 10.784], [-0.168, -2.616, 10.784], [0.0, 0.0, 10.784], [-5.874, -7.848, 10.784], [-5.706, -5.232, 10.784], [-5.538, -2.616, 10.784], [-5.37, 0.0, 10.784], [-3.189, -7.848, 10.784], [-3.021, -5.232, 10.784], [-2.853, -2.616, 10.784], [-4.112, -1.308, 8.852], [-1.93, -9.156, 8.852], [-1.762, -6.54, 8.852], [-1.594, -3.924, 8.852], [-1.426, -1.308, 8.852], [0.755, -9.156, 8.852], [0.923, -6.54, 8.852], [-6.965, -3.924, 8.852], [-6.797, -1.308, 8.852], [-4.615, -9.156, 8.852], [-4.447, -6.54, 8.852], [-4.28, -3.924, 8.852], [-5.538, -2.616, 7.0], [-5.37, 0.0, 7.0], [-3.189, -7.848, 7.0], [-3.021, -5.232, 7.0], [-2.853, -2.616, 7.0], [-2.685, 0.0, 7.0], [-0.503, -7.848, 7.0], [-0.336, -5.232, 7.0], [-0.168, -2.616, 7.0], [0.0, 0.0, 7.0], [-5.874, -7.848, 7.0], [-5.706, -5.232, 7.0]]}, "structure_after_dft": {"cell_A": [[-8.056, 0.0, 0.0], [2.014, -10.465, 0.0], [0.0, 0.0, 30.467]], "symbols": ["Se", "In", "Se", "In", "Se", "Se", "In", "Se", "In", "Se", "Se", "In", "Se", "In", "Se", "Se", "In", "Se", "In", "Se", "Se", "In", "Se", "In", "Se", "Se", "In", "Se", "In", "Se", "Rh", "Rh", "Rh", "Rh", "Rh", "Rh", "Rh", "Rh", "Rh", "Rh", "Rh", "Rh", "Rh", "Rh", "Rh", "Rh", "Rh", "Rh", "Rh", "Rh", "Rh", "Rh", "Rh", "Rh", "Rh", "Rh", "Rh", "Rh", "Rh", "Rh", "Rh", "Rh", "Rh", "Rh", "Rh", "Rh", "Rh", "Rh", "Rh", "Rh", "Rh", "Rh", "Rh", "Rh", "Rh", "Rh", "Rh", "Rh", "Rh", "Rh", "Rh", "Rh", "Rh", "Rh", "Rh", "Rh", "Rh", "Rh", "Rh", "Rh"], "positions_A": [[-7.275, -16.485, 16.538], [-6.982, -14.208, 18.282], [-5.098, -15.313, 20.124], [-3.027, -16.517, 21.927], [-5.044, -17.688, 23.212], [-9.038, -13.038, 16.9], [-9.107, -10.732, 18.343], [-7.045, -11.847, 19.907], [-5.043, -13.058, 21.939], [-7.081, -14.119, 23.266], [-2.615, -16.881, 16.243], [-3.038, -14.317, 18.275], [-0.949, -15.36, 20.03], [1.017, -16.428, 21.969], [-0.991, -17.712, 23.152], [-4.979, -12.976, 16.645], [-5.01, -10.673, 18.222], [-3.055, -11.87, 19.94], [-1.01, -13.024, 21.858], [-2.999, -14.181, 23.201], [-7.283, -9.283, 16.23], [-7.034, -7.089, 18.299], [-5.046, -8.39, 20.0], [-3.035, -9.561, 21.826], [-5.034, -10.707, 23.162], [-2.965, -9.512, 16.725], [-2.975, -7.258, 18.516], [-0.943, -8.467, 19.961], [1.0, -9.536, 21.898], [-1.031, -10.705, 23.146], [-5.891, -7.852, 14.648], [-5.746, -5.17, 14.565], [-5.5, -2.606, 14.624], [-5.394, -0.048, 14.578], [-3.206, -7.874, 14.626], [-2.979, -5.231, 14.823], [-2.861, -2.616, 14.556], [-2.706, -0.018, 14.585], [-0.551, -7.82, 14.702], [-0.264, -5.184, 14.528], [-0.233, -2.619, 14.601], [0.042, -0.044, 14.585], [0.755, -9.156, 12.72], [0.923, -6.54, 12.72], [-6.965, -3.924, 12.72], [-6.797, -1.308, 12.72], [-4.615, -9.156, 12.72], [-4.447, -6.54, 12.72], [-4.28, -3.924, 12.72], [-4.112, -1.308, 12.72], [-1.93, -9.156, 12.72], [-1.762, -6.54, 12.72], [-1.594, -3.924, 12.72], [-1.426, -1.308, 12.72], [-2.685, 0.0, 10.801], [-0.503, -7.848, 10.801], [-0.336, -5.232, 10.801], [-0.168, -2.616, 10.801], [0.0, 0.0, 10.801], [-5.874, -7.848, 10.801], [-5.706, -5.232, 10.801], [-5.538, -2.616, 10.801], [-5.37, 0.0, 10.801], [-3.189, -7.848, 10.801], [-3.021, -5.232, 10.801], [-2.853, -2.616, 10.801], [-4.112, -1.308, 8.875], [-1.93, -9.156, 8.875], [-1.762, -6.54, 8.875], [-1.594, -3.924, 8.875], [-1.426, -1.308, 8.875], [0.755, -9.156, 8.875], [0.923, -6.54, 8.875], [-6.965, -3.924, 8.875], [-6.797, -1.308, 8.875], [-4.615, -9.156, 8.875], [-4.447, -6.54, 8.875], [-4.28, -3.924, 8.875], [-5.538, -2.616, 7.03], [-5.37, 0.0, 7.03], [-3.189, -7.848, 7.03], [-3.021, -5.232, 7.03], [-2.853, -2.616, 7.03], [-2.685, 0.0, 7.03], [-0.503, -7.848, 7.03], [-0.336, -5.232, 7.03], [-0.168, -2.616, 7.03], [0.0, 0.0, 7.03], [-5.874, -7.848, 7.03], [-5.706, -5.232, 7.03]]}}, {"contact_thickness": "6 planes", "contact_strains": [0.0241, -0.0436], "area_A2": 84.3, "weight": 0.5, "values": {"electron_barrier_eV": 0.076, "hole_barrier_eV": 1.461, "work_function_of_slab_underside_eV": 5.203, "vacuum_level_change_on_adding_sheet_eV": 0.143, "rigid_work_of_separation_J_per_m2": 2.954, "spacing_between_outer_planes_A": 1.938}, "largest_force_eV_per_A": 0.024, "structure_from_learned_potential": {"cell_A": [[-8.056, 0.0, 0.0], [2.014, -10.465, 0.0], [0.0, 0.0, 32.32]], "symbols": ["Se", "In", "Se", "In", "Se", "Se", "In", "Se", "In", "Se", "Se", "In", "Se", "In", "Se", "Se", "In", "Se", "In", "Se", "Se", "In", "Se", "In", "Se", "Se", "In", "Se", "In", "Se", "Rh", "Rh", "Rh", "Rh", "Rh", "Rh", "Rh", "Rh", "Rh", "Rh", "Rh", "Rh", "Rh", "Rh", "Rh", "Rh", "Rh", "Rh", "Rh", "Rh", "Rh", "Rh", "Rh", "Rh", "Rh", "Rh", "Rh", "Rh", "Rh", "Rh", "Rh", "Rh", "Rh", "Rh", "Rh", "Rh", "Rh", "Rh", "Rh", "Rh", "Rh", "Rh", "Rh", "Rh", "Rh", "Rh", "Rh", "Rh", "Rh", "Rh", "Rh", "Rh", "Rh", "Rh", "Rh", "Rh", "Rh", "Rh", "Rh", "Rh", "Rh", "Rh", "Rh", "Rh", "Rh", "Rh", "Rh", "Rh", "Rh", "Rh", "Rh", "Rh"], "positions_A": [[-7.295, -16.398, 18.531], [-7.036, -14.115, 20.18], [-5.452, -15.247, 22.131], [-3.014, -16.465, 24.019], [-5.098, -17.663, 25.149], [-9.139, -13.017, 18.846], [-9.243, -10.706, 20.263], [-7.22, -11.794, 21.852], [-5.131, -13.047, 23.868], [-7.169, -14.03, 25.32], [-2.529, -16.921, 18.134], [-3.157, -14.401, 20.192], [-1.199, -15.38, 22.116], [0.906, -16.351, 24.054], [-1.033, -17.726, 25.227], [-5.064, -12.884, 18.595], [-5.122, -10.625, 20.246], [-3.196, -11.936, 21.88], [-1.125, -13.006, 23.907], [-3.136, -14.13, 25.256], [-7.297, -9.292, 18.226], [-6.933, -6.884, 20.06], [-5.129, -8.395, 21.939], [-3.082, -9.512, 23.745], [-5.095, -10.677, 25.081], [-3.094, -9.501, 18.66], [-3.004, -7.192, 20.513], [-1.064, -8.498, 21.921], [0.916, -9.534, 23.838], [-1.116, -10.662, 25.13], [-5.926, -7.841, 16.612], [-5.704, -5.179, 16.493], [-5.539, -2.606, 16.575], [-5.379, -0.04, 16.482], [-3.21, -7.893, 16.623], [-2.932, -5.233, 16.739], [-2.858, -2.626, 16.508], [-2.693, -0.014, 16.525], [-0.576, -7.825, 16.628], [-0.256, -5.202, 16.458], [-0.218, -2.628, 16.502], [0.022, -0.024, 16.521], [0.755, -9.156, 14.644], [0.923, -6.54, 14.644], [-6.965, -3.924, 14.644], [-6.797, -1.308, 14.644], [-4.615, -9.156, 14.644], [-4.447, -6.54, 14.644], [-4.28, -3.924, 14.644], [-4.112, -1.308, 14.644], [-1.93, -9.156, 14.644], [-1.762, -6.54, 14.644], [-1.594, -3.924, 14.644], [-1.426, -1.308, 14.644], [-2.685, 0.0, 12.72], [-0.503, -7.848, 12.72], [-0.336, -5.232, 12.72], [-0.168, -2.616, 12.72], [0.0, 0.0, 12.72], [-5.874, -7.848, 12.72], [-5.706, -5.232, 12.72], [-5.538, -2.616, 12.72], [-5.37, 0.0, 12.72], [-3.189, -7.848, 12.72], [-3.021, -5.232, 12.72], [-2.853, -2.616, 12.72], [-4.112, -1.308, 10.78], [-1.93, -9.156, 10.78], [-1.762, -6.54, 10.78], [-1.594, -3.924, 10.78], [-1.426, -1.308, 10.78], [0.755, -9.156, 10.78], [0.923, -6.54, 10.78], [-6.965, -3.924, 10.78], [-6.797, -1.308, 10.78], [-4.615, -9.156, 10.78], [-4.447, -6.54, 10.78], [-4.28, -3.924, 10.78], [-5.538, -2.616, 8.852], [-5.37, 0.0, 8.852], [-3.189, -7.848, 8.852], [-3.021, -5.232, 8.852], [-2.853, -2.616, 8.852], [-2.685, 0.0, 8.852], [-0.503, -7.848, 8.852], [-0.336, -5.232, 8.852], [-0.168, -2.616, 8.852], [0.0, 0.0, 8.852], [-5.874, -7.848, 8.852], [-5.706, -5.232, 8.852], [-6.965, -3.924, 7.0], [-6.797, -1.308, 7.0], [-4.615, -9.156, 7.0], [-4.447, -6.54, 7.0], [-4.28, -3.924, 7.0], [-4.112, -1.308, 7.0], [-1.93, -9.156, 7.0], [-1.762, -6.54, 7.0], [-1.594, -3.924, 7.0], [-1.426, -1.308, 7.0], [0.755, -9.156, 7.0], [0.923, -6.54, 7.0]]}, "structure_after_dft": {"cell_A": [[-8.056, 0.0, 0.0], [2.014, -10.465, 0.0], [0.0, 0.0, 32.32]], "symbols": ["Se", "In", "Se", "In", "Se", "Se", "In", "Se", "In", "Se", "Se", "In", "Se", "In", "Se", "Se", "In", "Se", "In", "Se", "Se", "In", "Se", "In", "Se", "Se", "In", "Se", "In", "Se", "Rh", "Rh", "Rh", "Rh", "Rh", "Rh", "Rh", "Rh", "Rh", "Rh", "Rh", "Rh", "Rh", "Rh", "Rh", "Rh", "Rh", "Rh", "Rh", "Rh", "Rh", "Rh", "Rh", "Rh", "Rh", "Rh", "Rh", "Rh", "Rh", "Rh", "Rh", "Rh", "Rh", "Rh", "Rh", "Rh", "Rh", "Rh", "Rh", "Rh", "Rh", "Rh", "Rh", "Rh", "Rh", "Rh", "Rh", "Rh", "Rh", "Rh", "Rh", "Rh", "Rh", "Rh", "Rh", "Rh", "Rh", "Rh", "Rh", "Rh", "Rh", "Rh", "Rh", "Rh", "Rh", "Rh", "Rh", "Rh", "Rh", "Rh", "Rh", "Rh"], "positions_A": [[-7.268, -16.465, 18.486], [-6.998, -14.216, 20.205], [-5.104, -15.317, 22.03], [-3.028, -16.535, 23.84], [-5.051, -17.697, 25.121], [-9.045, -13.029, 18.828], [-9.117, -10.731, 20.267], [-7.065, -11.86, 21.84], [-5.042, -13.071, 23.854], [-7.084, -14.138, 25.175], [-2.614, -16.877, 18.175], [-3.042, -14.339, 20.176], [-0.952, -15.372, 21.941], [1.008, -16.445, 23.873], [-0.994, -17.728, 25.067], [-4.992, -12.99, 18.578], [-5.035, -10.675, 20.126], [-3.071, -11.868, 21.856], [-1.001, -13.026, 23.761], [-2.992, -14.193, 25.103], [-7.285, -9.294, 18.171], [-7.042, -7.099, 20.209], [-5.049, -8.397, 21.918], [-3.05, -9.582, 23.743], [-5.046, -10.723, 25.086], [-2.975, -9.515, 18.654], [-2.977, -7.267, 20.433], [-0.942, -8.467, 21.88], [0.988, -9.554, 23.822], [-1.044, -10.717, 25.069], [-5.896, -7.851, 16.586], [-5.744, -5.174, 16.49], [-5.508, -2.606, 16.555], [-5.389, -0.045, 16.506], [-3.207, -7.88, 16.554], [-2.98, -5.236, 16.734], [-2.862, -2.617, 16.488], [-2.701, -0.023, 16.514], [-0.55, -7.829, 16.602], [-0.263, -5.19, 16.463], [-0.228, -2.62, 16.524], [0.04, -0.042, 16.511], [0.755, -9.156, 14.645], [0.923, -6.54, 14.645], [-6.965, -3.924, 14.645], [-6.797, -1.308, 14.645], [-4.615, -9.156, 14.645], [-4.447, -6.54, 14.645], [-4.28, -3.924, 14.645], [-4.112, -1.308, 14.645], [-1.93, -9.156, 14.645], [-1.762, -6.54, 14.645], [-1.594, -3.924, 14.645], [-1.426, -1.308, 14.645], [-2.685, 0.0, 12.738], [-0.503, -7.848, 12.738], [-0.336, -5.232, 12.738], [-0.168, -2.616, 12.738], [0.0, 0.0, 12.738], [-5.874, -7.848, 12.738], [-5.706, -5.232, 12.738], [-5.538, -2.616, 12.738], [-5.37, 0.0, 12.738], [-3.189, -7.848, 12.738], [-3.021, -5.232, 12.738], [-2.853, -2.616, 12.738], [-4.112, -1.308, 10.812], [-1.93, -9.156, 10.812], [-1.762, -6.54, 10.812], [-1.594, -3.924, 10.812], [-1.426, -1.308, 10.812], [0.755, -9.156, 10.812], [0.923, -6.54, 10.812], [-6.965, -3.924, 10.812], [-6.797, -1.308, 10.812], [-4.615, -9.156, 10.812], [-4.447, -6.54, 10.812], [-4.28, -3.924, 10.812], [-5.538, -2.616, 8.894], [-5.37, 0.0, 8.894], [-3.189, -7.848, 8.894], [-3.021, -5.232, 8.894], [-2.853, -2.616, 8.894], [-2.685, 0.0, 8.894], [-0.503, -7.848, 8.894], [-0.336, -5.232, 8.894], [-0.168, -2.616, 8.894], [0.0, 0.0, 8.894], [-5.874, -7.848, 8.894], [-5.706, -5.232, 8.894], [-6.965, -3.924, 7.049], [-6.797, -1.308, 7.049], [-4.615, -9.156, 7.049], [-4.447, -6.54, 7.049], [-4.28, -3.924, 7.049], [-4.112, -1.308, 7.049], [-1.93, -9.156, 7.049], [-1.762, -6.54, 7.049], [-1.594, -3.924, 7.049], [-1.426, -1.308, 7.049], [0.755, -9.156, 7.049], [0.923, -6.54, 7.049]]}}], "notes_on_the_results": {"notes": ["in the first cell, the atoms of the sheet's lowest plane lie from 1.61 to 2.28 Å over the contact's top plane, and the barriers are means over places that differ by up to 0.18 eV", "in the second cell, the atoms of the sheet's lowest plane lie from 1.63 to 2.28 Å over the contact's top plane, and the barriers are means over places that differ by up to 0.19 eV", "the sheet is polar, so its ionisation energy and affinity are those of the side that faces the contact; on the free sheet's far side the vacuum level differs from that side's by +1.36 eV, in r²SCAN", "in the slab's own method the sheet's conduction edge lies at −0.09 eV from the Fermi level, so with 0.1 eV of smearing electrons enter that band and hold the Fermi level there; the electron barrier uses HSE06's edge with its spin–orbit shift, which lies at +0.17 eV from that one", "a bond in the sheet has changed by over 10%, so the barriers only say where the free sheet's edges would lie"]}, "run_times": ["starting structure from the learned potential PET-MAD, 2 runs (90 to 102 atoms): 103 to 202 s each on 16 vCPUs (AMD EPYC).", "r²SCAN+rVV10 relaxation in our DFT code (90 atoms): 1,111 s on 16 vCPUs (AMD EPYC).", "r²SCAN+rVV10 single point in our DFT code, 2 runs (90 to 102 atoms): 228 to 238 s each on 60 vCPUs (AMD EPYC).", "r²SCAN+rVV10 single points on the whole and its two parts in our DFT code (90 atoms): 409 s on 16 vCPUs (Intel Xeon).", "r²SCAN+rVV10 relaxation in our DFT code (102 atoms): 750 s on 60 vCPUs (AMD EPYC).", "r²SCAN+rVV10 single points on the whole and its two parts in our DFT code (102 atoms): 338 s on 60 vCPUs (AMD EPYC)."]}